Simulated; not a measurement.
{"formula": "Au(O2)Cl", "space_group": "C2/c", "property": "band gap", "method": {"name": "HSE06, without phonons or spin–orbit coupling, but for the values that name the coupling", "program": "dft", "known_error": "In our tests on 27 semiconductors to which it gave under 1 eV, HSE06 missed the measured gap by 0.2 eV on average."}, "notes": ["HSE06's band edges were sought on its k-mesh, at points where the ground state's bands lie at or near their edges, and where its own levels pointed to a narrower gap. So a place that symmetry doesn't fix is usually taken from those bands, and is only rough.", "The change that spin–orbit coupling makes to the gap is from HSE06 made self-consistent with it.", "In our tests on 16 gaps under 4 eV, HSE06 with the coupling was 0.2 eV narrower than measured on average, and it can be 1 eV narrower in an ionic crystal.", "Coordinates of k are in the reciprocal axes of the conventional cell."], "values": {"band_gap_eV": 0.93, "gap_type": "indirect", "valence_top_at": "zone-boundary point k = (0, 1, 0)", "conduction_bottom_at": "near k = (0.36, 1, −0.01)", "least_direct_gap_eV": 1.07, "least_direct_gap_at": "zone-boundary point k = (0, 1, 0)", "band_gap_with_spin_orbit_eV": 0.78, "least_direct_gap_with_spin_orbit_eV": 1.0}, "structure": {"cell": {"a": 4.774, "b": 18.263, "c": 3.411, "beta": 93.23}, "sites": [["Au", "4c", 0.25, 0.25, 0], ["Cl", "4e", 0, 0.6473, 0.25], ["O", "8f", 0.1265, 0.0368, 0.7598]], "relaxed_in": "r²SCAN+rVV10", "starting_structure": "a calculated one from the Alexandria database"}, "ground_state": {"method": "r²SCAN+rVV10", "program": "dft", "energy_above_hull_meV_per_atom": 186, "band_gap_eV": 0.33, "band_gap_with_spin_orbit_eV": 0.23, "magnetic_order": "none"}, "run_times": {"this_property": ["HSE06 single point with band energies, 2 runs (8 atoms, bands at 2 k-points): 5 s (32 k-points) and 51 s (96 k-points) on 16 vCPUs.", "HSE06+SOC single point with band energies (8 atoms, 32 k-points, bands at 2 k-points): 28 s on 16 vCPUs (AMD EPYC).", "Together these used 22 vCPU-minutes."]}}